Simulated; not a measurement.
{"formula": "CoIr3", "space_group": "Pm-3m", "property": "band gap", "method": {"name": "HSE06, without phonons or spin–orbit coupling", "program": "dft", "known_error": "In our tests HSE06 closed several narrow gaps, of up to 0.3 eV, and an optical one of 0.75 eV. A zero can also be false where the real crystal has a lower symmetry."}, "notes": ["The remaining notes are on the crystal's structure and ground state.", "r²SCAN puts the magnetic metals Cr, Fe and Co too low in energy beside many of their compounds, so one that has been made can seem unstable, most of all where that element is among its competing phases.", "r²SCAN can give a metal moments that are too large, or that the real one lacks, and can choose the wrong order."], "caution": "The crystal's structure or ground state is in some doubt; see the notes after the results.", "structure": {"cell": {"a": 3.783}, "sites": [["Co", "1a", 0, 0, 0], ["Ir", "3c", 0, 0.5, 0.5]], "relaxed_in": "r²SCAN", "starting_structure": "a calculated one from the Alexandria database"}, "values": {"band_gap_eV": 0.0}, "ground_state": {"method": "r²SCAN", "program": "dft", "energy_above_hull_meV_per_atom": 42, "band_gap_eV": 0.0, "band_gap_with_spin_orbit_eV": 0.0, "magnetic_order": "antiferromagnetic"}, "notes_on_the_results": {"notes": ["The remaining notes are on the crystal's structure and ground state.", "Another structure of this formula, one built by analogy with a form of NiIr₃, in space group I4/mmm, lies 39 meV per atom below the crystal.", "In its magnetic order, a distortion strains the crystal by up to 0.3%, which is averaged out in the structure that is given."]}, "run_times": {"this_property": ["HSE06 single point with band energies (8 atoms, 175 k-points, bands at 7 k-points, spin-polarised): 59 s on 16 vCPUs (Intel Xeon).", "HSE06 single point (8 atoms, 175 k-points, spin-polarised): 30 s on 16 vCPUs (AMD EPYC).", "Together these used 24 vCPU-minutes."]}}